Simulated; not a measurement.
{"material": "amorphous Sc₀.₈Y₀.₂O₁.₅ on SiGe₃", "family": "amorphous insulators on silicon, germanium and other cubic channels", "design": {"channel": "SiGe3", "host": "Sc", "guest": "Y", "share": 0.2, "nitrogen": 0}, "what": "one cell of amorphous Sc₀.₈Y₀.₂O₁.₅", "formula": "Sc32Y8O60", "method": "Quenched from the melt with the learned potential PET-MAD, which also gave the vibrations, and relaxed with its cell in r²SCAN (our DFT code). The gap with vibrations is from one snapshot, so its difference from the gap at rest is noisy. A gap is at Γ. It passes over one filled level for every 20 anions, and up to as many empty ones that are spread over fewer than ten atoms. Our DFT code is version 0.2.0, and VASP is version 6.6.1, in our patched build r10. PET-MAD gives forces in two ways, as the gradient of its energy and by a quicker direct prediction, which needn't agree with it. This cell was quenched with the gradient, and the glasses in the method's own check against measurements with the direct forces. The optical permittivity is from r²SCAN in VASP.", "check_against_measurements": {"summary": "This method failed its check, against internal photoemission from one group on 12 channels and photoemission from seven groups on silicon. Between channels, a change in the insulator's conduction edge over the channel's valence edge was 0.68 eV off (root mean square), where 0.5 was allowed and predicting no change gives 0.70. A change of insulator was 0.69 eV off for electrons, against 0.64, and 0.87 for holes, against 0.92. Without silica, both were about twice as far off as predicting no change. Against internal photoemission, the conduction edges of insulators other than silica lay 0.5 eV too low on silicon, on average, and 0.5 eV too high on germanium. Barriers for holes were 0.7 eV too high on average, and Al₂O₃'s and HfO₂'s on silicon 0.9 to 2.3 eV too high. Nine of the alloy channels weren't compared, SiGe among them. The channel's gap, which the barrier for electrons subtracts, is unchecked, as are the density, the permittivity and the bonds.", "properties": {}}, "caveats": ["By our own rule, a cell is partly crystallised if its cations' strongest Bragg peak is over half a perfect crystal's. Glassy ones have 0.15 to 0.4 of it, and some lie between.", "The hybrid's gaps of these glasses can miss those of real films by about 2 eV either way. Silica's is 9.9 eV against a measured 8.9 (Afanas'ev and Stesmans, 2000)."], "quench_ps": 13.8, "partly_crystallised": false, "density_g_cm3": 4.052, "optical_permittivity_zz": 4.139, "gap_ev": {"r2scan": 4.187, "hse06": 5.251, "dielectric_dependent_pbe0": 5.92, "dielectric_dependent_pbe0_with_vibrations": 5.532}, "cations": {"Sc": {"anions_around": 5.719, "median_bond_angstrom": 2.114}, "Y": {"anions_around": 6.625, "median_bond_angstrom": 2.282}}, "largest_force_left_ev_angstrom": 0.025, "structure_from_learned_potential": {"lattice_angstrom": [[10.849, 0.0, 0.0], [0.0, 10.849, 0.0], [0.0, 0.0, 10.849]], "sites_fractional": [["Sc", 0.88, 0.265, 0.3678], ["O", 0.9382, 0.9404, 0.4352], ["O", 0.1723, 0.8209, 0.2312], ["Y", 0.719, 0.414, 0.5811], ["Sc", 0.3608, 0.7725, 0.1816], ["Sc", 0.3088, 0.412, 0.1786], ["Sc", 0.5325, 0.2899, 0.326], ["Sc", 0.1723, 0.1839, 0.3788], ["O", 0.1253, 0.389, 0.8364], ["O", 0.0931, 0.5924, 0.0385], ["O", 0.3636, 0.2211, 0.7709], ["Sc", 0.7294, 0.7193, 0.1261], ["O", 0.7108, 0.3055, 0.2469], ["Y", 0.4358, 0.8424, 0.9075], ["O", 0.7666, 0.2059, 0.5254], ["Sc", 0.97, 0.7254, 0.9594], ["Sc", 0.5151, 0.4586, 0.9061], ["O", 0.6405, 0.5648, 0.9944], ["Sc", 0.1494, 0.8155, 0.727], ["Y", 0.8064, 0.8159, 0.554], ["O", 0.8413, 0.9439, 0.7107], ["O", 0.3852, 0.5198, 0.5039], ["Y", 0.0497, 0.3219, 0.6409], ["O", 0.3535, 0.4277, 0.9955], ["Y", 0.795, 0.2541, 0.8389], ["Sc", 0.2057, 0.5834, 0.4622], ["O", 0.6424, 0.1437, 0.7496], ["O", 0.3816, 0.4951, 0.7589], ["Sc", 0.5068, 0.5868, 0.3562], ["Sc", 0.2415, 0.2678, 0.9357], ["Sc", 0.381, 0.3656, 0.6193], ["O", 0.8043, 0.5538, 0.1889], ["Y", 0.2507, 0.5804, 0.889], ["O", 0.8643, 0.1176, 0.2504], ["Sc", 0.0111, 0.4371, 0.9734], ["Sc", 0.504, 0.1623, 0.8864], ["O", 0.4205, 0.9171, 0.3033], ["Sc", 0.1509, 0.9498, 0.082], ["O", 0.2474, 0.7564, 0.5197], ["O", 0.7705, 0.759, 0.3557], ["Sc", 0.9683, 0.5863, 0.6912], ["O", 0.2161, 0.0051, 0.4705], ["O", 0.4907, 0.4439, 0.2322], ["O", 0.1191, 0.1262, 0.9627], ["O", 0.6115, 0.5009, 0.7438], ["Sc", 0.8895, 0.9241, 0.2467], ["Sc", 0.0868, 0.6621, 0.2097], ["O", 0.9295, 0.7561, 0.1458], ["O", 0.8893, 0.5696, 0.8874], ["O", 0.6582, 0.5285, 0.4291], ["O", 0.0864, 0.6633, 0.8073], ["O", 0.5481, 0.7176, 0.22], ["Sc", 0.3725, 0.8928, 0.4768], ["O", 0.565, 0.9987, 0.9452], ["O", 0.8712, 0.3212, 0.0271], ["Sc", 0.3757, 0.0845, 0.1857], ["Sc", 0.8349, 0.5809, 0.3658], ["O", 0.7824, 0.785, 0.9453], ["O", 0.1113, 0.5073, 0.5941], ["O", 0.7144, 0.9148, 0.1803], ["O", 0.3383, 0.2586, 0.2937], ["O", 0.8764, 0.4014, 0.7141], ["O", 0.5473, 0.1231, 0.2473], ["O", 0.1819, 0.0886, 0.2121], ["O", 0.0319, 0.655, 0.3828], ["O", 0.672, 0.9648, 0.4875], ["Sc", 0.7189, 0.4183, 0.1043], ["O", 0.0852, 0.8686, 0.9153], ["Sc", 0.5994, 0.112, 0.574], ["Sc", 0.2736, 0.0966, 0.6409], ["O", 0.8166, 0.0749, 0.9363], ["Sc", 0.0939, 0.8445, 0.4461], ["O", 0.0129, 0.7739, 0.6039], ["Sc", 0.7183, 0.9405, 0.851], ["O", 0.3244, 0.7544, 0.7661], ["O", 0.5071, 0.7522, 0.4746], ["O", 0.795, 0.6388, 0.6461], ["Sc", 0.0284, 0.1852, 0.134], ["O", 0.3819, 0.1772, 0.0254], ["O", 0.3402, 0.9255, 0.0714], ["Sc", 0.0009, 0.0331, 0.86], ["O", 0.1429, 0.3419, 0.0795], ["O", 0.4337, 0.0139, 0.6047], ["O", 0.0128, 0.185, 0.4934], ["O", 0.9799, 0.9953, 0.1038], ["Y", 0.709, 0.1159, 0.1271], ["O", 0.2639, 0.5796, 0.2688], ["O", 0.617, 0.3025, 0.9595], ["Sc", 0.7215, 0.6351, 0.8304], ["O", 0.9505, 0.1668, 0.7376], ["O", 0.145, 0.0016, 0.7232], ["Sc", 0.8933, 0.0787, 0.5779], ["O", 0.5915, 0.776, 0.7828], ["O", 0.8828, 0.4297, 0.4579], ["O", 0.2399, 0.2622, 0.5556], ["Y", 0.47, 0.6557, 0.6538], ["O", 0.5282, 0.288, 0.524], ["O", 0.0465, 0.2881, 0.2883], ["Sc", 0.608, 0.8684, 0.335], ["O", 0.3725, 0.6894, 0.0152]]}, "structure_after_r2scan": {"lattice_angstrom": [[10.829, -0.081, 0.037], [-0.081, 11.005, -0.159], [0.037, -0.159, 10.698]], "sites_fractional": [["Sc", 0.8782, 0.266, 0.3667], ["O", 0.9384, 0.9379, 0.4346], ["O", 0.1725, 0.8218, 0.235], ["Y", 0.7161, 0.412, 0.5834], ["Sc", 0.3633, 0.7732, 0.1823], ["Sc", 0.3076, 0.412, 0.1788], ["Sc", 0.5302, 0.2951, 0.3264], ["Sc", 0.1697, 0.1839, 0.379], ["O", 0.1252, 0.3881, 0.8345], ["O", 0.0949, 0.5941, 0.0362], ["O", 0.3618, 0.2256, 0.7705], ["Sc", 0.73, 0.7129, 0.1312], ["O", 0.7111, 0.304, 0.2484], ["Y", 0.4367, 0.8461, 0.9052], ["O", 0.7633, 0.2083, 0.5215], ["Sc", 0.9733, 0.7251, 0.9592], ["Sc", 0.5157, 0.4619, 0.9106], ["O", 0.6449, 0.567, 0.9998], ["Sc", 0.1536, 0.8116, 0.7227], ["Y", 0.8104, 0.8137, 0.5581], ["O", 0.8434, 0.9449, 0.715], ["O", 0.3827, 0.5203, 0.5016], ["Y", 0.0457, 0.3207, 0.6403], ["O", 0.3509, 0.4291, 0.9944], ["Y", 0.7967, 0.2503, 0.84], ["Sc", 0.2044, 0.5858, 0.4614], ["O", 0.6401, 0.1546, 0.745], ["O", 0.3836, 0.4956, 0.7582], ["Sc", 0.5051, 0.5866, 0.3551], ["Sc", 0.2402, 0.2694, 0.9334], ["Sc", 0.3763, 0.3668, 0.6172], ["O", 0.8071, 0.5524, 0.1912], ["Y", 0.2519, 0.5813, 0.8867], ["O", 0.8647, 0.1174, 0.2479], ["Sc", 0.0109, 0.4376, 0.9738], ["Sc", 0.5031, 0.1662, 0.8838], ["O", 0.4255, 0.9155, 0.3071], ["Sc", 0.1519, 0.9465, 0.0825], ["O", 0.2429, 0.7592, 0.52], ["O", 0.7668, 0.7538, 0.357], ["Sc", 0.9689, 0.5843, 0.6867], ["O", 0.2174, 0.0045, 0.468], ["O", 0.4932, 0.443, 0.2265], ["O", 0.117, 0.1287, 0.9598], ["O", 0.6119, 0.5034, 0.7468], ["Sc", 0.8889, 0.9271, 0.2441], ["Sc", 0.0856, 0.6634, 0.2102], ["O", 0.9323, 0.7569, 0.1489], ["O", 0.892, 0.5714, 0.8849], ["O", 0.6521, 0.5255, 0.4323], ["O", 0.0899, 0.6621, 0.803], ["O", 0.5483, 0.7157, 0.2211], ["Sc", 0.3722, 0.891, 0.4811], ["O", 0.5664, 0.005, 0.9421], ["O", 0.8699, 0.3247, 0.0273], ["Sc", 0.3745, 0.0875, 0.1854], ["Sc", 0.8332, 0.5791, 0.3715], ["O", 0.7871, 0.784, 0.9487], ["O", 0.1117, 0.5034, 0.5907], ["O", 0.7125, 0.9137, 0.183], ["O", 0.3364, 0.2628, 0.2941], ["O", 0.8738, 0.3985, 0.7169], ["O", 0.5437, 0.1271, 0.251], ["O", 0.1806, 0.0886, 0.2106], ["O", 0.0303, 0.6508, 0.3837], ["O", 0.6805, 0.9665, 0.4942], ["Sc", 0.7172, 0.4157, 0.1074], ["O", 0.0885, 0.8672, 0.9124], ["Sc", 0.5965, 0.1161, 0.5701], ["Sc", 0.2714, 0.0975, 0.6396], ["O", 0.8161, 0.0759, 0.9395], ["Sc", 0.0956, 0.8477, 0.4425], ["O", 0.011, 0.7728, 0.6032], ["Sc", 0.7219, 0.9331, 0.8577], ["O", 0.3297, 0.7517, 0.7614], ["O", 0.5062, 0.7527, 0.4773], ["O", 0.7952, 0.6352, 0.6423], ["Sc", 0.0286, 0.1836, 0.1311], ["O", 0.3788, 0.1785, 0.0255], ["O", 0.3418, 0.9253, 0.0736], ["Sc", 0.0015, 0.0296, 0.8551], ["O", 0.1402, 0.3442, 0.0798], ["O", 0.4334, 0.017, 0.6072], ["O", 0.0071, 0.1814, 0.4898], ["O", 0.9813, 0.9925, 0.0997], ["Y", 0.7057, 0.1119, 0.1287], ["O", 0.2671, 0.5838, 0.267], ["O", 0.614, 0.3076, 0.9595], ["Sc", 0.7246, 0.6341, 0.8328], ["O", 0.9517, 0.1639, 0.7354], ["O", 0.1495, 0.9963, 0.7232], ["Sc", 0.8837, 0.0778, 0.5721], ["O", 0.5979, 0.7761, 0.7857], ["O", 0.8808, 0.4303, 0.4599], ["O", 0.2355, 0.2594, 0.556], ["Y", 0.4777, 0.6512, 0.6545], ["O", 0.525, 0.2902, 0.5247], ["O", 0.0483, 0.2874, 0.2898], ["Sc", 0.6096, 0.8647, 0.3414], ["O", 0.3783, 0.6922, 0.0107]]}, "run_times": ["r²SCAN and HSE06 on the channel's crystal in our DFT code (8 atoms): 227 s on 16 vCPUs (AMD EPYC).", "melt and quench of the insulator on the channel with PET-MAD, 10 runs (229 atoms): 816 to 1,332 s each on 16 vCPUs (AMD EPYC, Intel Xeon).", "r²SCAN relaxation of the stack in our DFT code, 10 runs (229 atoms): 188 to 735 s each on 16 vCPUs (AMD EPYC, Intel Xeon).", "melt, quench and vibrations of the glass with PET-MAD, on its energy's gradient, 6 runs (100 atoms): 3,482 to 4,461 s each on 4 vCPUs (AMD EPYC).", "r²SCAN relaxation of the glass in our DFT code, 6 runs (100 atoms): 92 to 617 s each on 16 vCPUs (AMD EPYC, Intel Xeon).", "levels of the glass in our DFT code, once with HSE06 and twice with dielectric-dependent PBE0, 6 runs (100 atoms): 216 to 330 s each on 16 vCPUs (AMD EPYC, Intel Xeon)."]}